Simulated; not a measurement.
{"formula": "MnRh5Ir2", "space_group": "I4/mmm", "property": "band gap", "method": {"name": "HSE06, without phonons or spin–orbit coupling", "program": "dft", "known_error": "In our tests HSE06 closed several narrow gaps, of up to 0.3 eV, and an optical one of 0.75 eV. A zero can also be false where the real crystal has a lower symmetry."}, "notes": ["The remaining notes are on the crystal's structure and ground state.", "r²SCAN can give a metal moments that are too large, or that the real one lacks, and can choose the wrong order."], "structure": {"cell": {"a": 3.804, "c": 15.339}, "sites": [["Mn", "2a", 0, 0, 0], ["Rh", "2b", 0, 0, 0.5], ["Rh", "8g", 0, 0.5, 0.1266], ["Ir", "4e", 0, 0, 0.2508]], "relaxed_in": "r²SCAN", "starting_structure": "a calculated one from the Alexandria database"}, "values": {"band_gap_eV": 0.0}, "ground_state": {"method": "r²SCAN", "program": "dft", "energy_above_hull_meV_per_atom": 14, "band_gap_eV": 0.0, "band_gap_with_spin_orbit_eV": 0.0, "magnetic_order": "ferromagnetic"}, "notes_on_the_results": {"notes": ["Neither spin has a gap at the Fermi level in HSE06."]}, "run_times": {"this_property": ["HSE06 single point with band energies (8 atoms, 147 k-points, bands at 13 k-points, spin-polarised): 57 s on 16 vCPUs (AMD EPYC).", "HSE06 single point (8 atoms, 147 k-points, spin-polarised): 26 s on 16 vCPUs (AMD EPYC).", "Together these used 22 vCPU-minutes."]}}